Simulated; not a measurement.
{"formula": "BaMg2Pb2", "space_group": "P4/nmm", "property": "Seebeck coefficient against doping and temperature", "of": {"carriers": "electrons"}, "method": {"name": "Boltzmann equation at a constant relaxation time, on r²SCAN's bands with spin–orbit coupling", "program": "The DFT code and BoltzTraP2 26.3.1", "known_error": "In our tests on six undoped semimetals at 300 K, it had the wrong sign in four, and missed the measured coefficients by 9 to 177 μV/K. In later tests with the DFT code on ScAs and WSi₂, whose bands overlap by over 1 eV, it had the right signs, and missed their small coefficients by up to 7 μV/K. Our only test on a doped crystal whose bands overlap by over 0.1 eV in r²SCAN was Cu₃SbSe₄, which is really a semiconductor, and there it missed measured coefficients by up to 340 μV/K. Our checks add no k-points between the lines that a note describes, so a value can occasionally be off by several times what they show, above all where many bands cross near an edge, as in a supercell."}, "notes": ["Each mass is that of one parabolic band with as many electrons and the same conductivity or Seebeck coefficient. Those are of the electrons alone, and count the undoped crystal's own among them. The Seebeck mass is null where no such band was found.", "While one sign of carrier conducts, the coefficient depends on how the relaxation time changes with energy, and not on its length. The second set of values has scattering in proportion to the density of states, which in doped crystals missed measurements by more, nearly always falling short, and sometimes had the wrong sign. Among undoped semimetals it had the measured sign in CoSi, NbP, NbAs, TaAs and ScAs, but on r²SCAN's bands not in Fe₂VAl.", "Doping only moves the Fermi level in the static crystal's bands, which is crude at 10²¹ per cm³. Phonon drag and polarons are left out, and whether the crystal can be so doped or so heated isn't calculated."], "caution": "Some of these results are doubtful; see the notes after them.", "structure": {"origin_choice": 2, "cell": {"a": 4.985, "c": 12.297}, "sites": [["Ba", "2c", 0.25, 0.25, 0.25], ["Mg", "2a", 0.75, 0.25, 0], ["Mg", "2c", 0.25, 0.25, 0.6351], ["Pb", "2b", 0.75, 0.25, 0.5], ["Pb", "2c", 0.25, 0.25, 0.8661]], "relaxed_in": "r²SCAN", "starting_structure": "a measured one from the Crystallography Open Database"}, "values": {"net_doping_per_cm3": [1e+18, 1e+19, 1e+20, 1e+21], "seebeck_coefficient_microvolt_per_K": {"300 K": [-18, -18, -14, -2], "600 K": [-35, -34, -30, -7], "900 K": [-42, -41, -38, -14]}, "seebeck_coefficient_with_scattering_by_density_of_states_microvolt_per_K": {"300 K": [-36, -36, -31, -10], "600 K": [-57, -56, -52, -23], "900 K": [-69, -68, -65, -37]}, "seebeck_coefficient_by_axis_microvolt_per_K": {"a": {"300 K": [-19, -19, -15, -2], "600 K": [-36, -36, -32, -7], "900 K": [-44, -44, -40, -15]}, "c": {"300 K": [52, 52, 50, 26], "600 K": [77, 78, 79, 60], "900 K": [93, 93, 95, 86]}}, "conductivity_over_relaxation_time_1e18_per_ohm_m_s": {"300 K": [240, 240, 250, 280], "600 K": [230, 230, 240, 280], "900 K": [220, 220, 230, 270]}, "conductivity_over_relaxation_time_by_axis_1e18_per_ohm_m_s": {"a": {"300 K": [360, 360, 370, 410], "600 K": [340, 340, 350, 410], "900 K": [330, 330, 340, 400]}, "c": {"300 K": [9.2, 9.1, 8.3, 4.1], "600 K": [9.9, 9.8, 9.1, 4.4], "900 K": [10, 10, 9.6, 5.0]}}, "undoped_seebeck_coefficient_microvolt_per_K": {"300 K": -19, "600 K": -35, "900 K": -42}, "undoped_seebeck_coefficient_with_scattering_by_density_of_states_microvolt_per_K": {"300 K": -36, "600 K": -57, "900 K": -69}, "undoped_seebeck_coefficient_by_axis_microvolt_per_K": {"a": {"300 K": -19, "600 K": -36, "900 K": -44}, "c": {"300 K": 52, "600 K": 77, "900 K": 93}}, "undoped_conductivity_over_relaxation_time_1e18_per_ohm_m_s": {"300 K": 240, "600 K": 230, "900 K": 220}, "undoped_conductivity_over_relaxation_time_by_axis_1e18_per_ohm_m_s": {"a": {"300 K": 360, "600 K": 340, "900 K": 330}, "c": {"300 K": 9.2, "600 K": 9.9, "900 K": 10}}, "undoped_carriers_of_each_sign_per_cm3": {"300 K": 7.4e+20, "600 K": 7.6e+20, "900 K": 8e+20}, "fermi_level_above_the_conduction_band_bottom_eV": {"300 K": [0.26, 0.27, 0.28, 0.43], "600 K": [0.27, 0.27, 0.29, 0.44], "900 K": [0.28, 0.28, 0.29, 0.44]}, "conductivity_mass_in_electron_masses": {"300 K": [0.094, 0.095, 0.098, 0.15], "600 K": [0.1, 0.1, 0.11, 0.15], "900 K": [0.12, 0.12, 0.12, 0.16]}, "seebeck_mass_in_electron_masses": {"300 K": [0.62, 0.61, 0.51, null], "600 K": [0.64, 0.63, 0.58, 0.2], "900 K": [0.59, 0.58, 0.55, 0.28]}, "highest_power_factor_over_relaxation_time_1e10_W_per_m_K2_s": {"300 K": null, "600 K": 28, "900 K": 39}, "doping_at_that_power_factor_per_cm3": {"300 K": null, "600 K": 1e+17, "900 K": 1e+17}, "seebeck_coefficient_at_that_power_factor_microvolt_per_K": {"300 K": null, "600 K": -35, "900 K": -42}, "overlap_of_these_bands_eV": 0.85}, "ground_state": {"method": "r²SCAN", "program": "dft", "energy_above_hull_meV_per_atom": 0, "magnetic_order": "none"}, "notes_on_the_results": {"notes": ["The undoped crystal's own electrons and holes change the coefficient by 10 μV/K or more up to 10²⁰ per cm³ at 300 K, up to 10²¹ at 600 K and up to 10²¹ at 900 K, and the second set's often at heavier doping and lower temperature too. Those values hang on the overlap, and on giving electrons and holes the same relaxation time. r²SCAN can close a real gap. HSE06 gives these bands no gap.", "The bands have an overlap of 0.85 eV, against an overlap of 0.60 eV without spin–orbit coupling. A narrow gap or an overlap can change much with the method, and these results with it.", "The sums count the calculated bands' states within 1.2 eV of the band edges, with BoltzTraP2's limit on the Fermi function's argument (fd._FD_XMAX) set to 60. For the second set, our script finds the mean squared velocity at each energy in bins of 0.005 meV, on up to eight randomly shifted k-meshes.", "BoltzTraP2 interpolated the bands from 1,306 k-points that symmetry leaves distinct, and misses further points near the edges by about 4 meV. The crystal's lattice planes lie up to 12.3 Å apart, so each k-point near a band edge was put on a line of 16 across the zone, at right angles to those planes. As a check, the sums were repeated with lines of half as many, and with a Fourier series that is smoother from one line to the next, and on a coarser mesh of the interpolated bands, each time with other random shifts. That changes the given tables of Seebeck coefficients and conductivities by 5% or less, with a coefficient's size taken as at least 86 μV/K and at most 500. Any that it changes by over 5%, or doesn't give, is null, as is an axis's coefficient wherever its conductivity is. So is any mass or power factor that rests on one, or itself changes by over 10%, or whose best doping isn't settled.", "If the real crystal has a gap, even HSE06 may leave it too narrow or closed, since the structure was relaxed without one, which can move the bonds that set it.", "The undoped values hang on the overlap, and the coefficient above all on the assumption that electrons and holes have the same relaxation time.", "The values without an axis are for grains of all orientations side by side. It can conduct under 5% as well along c as it does at best, so the coefficient there is of little use, and a few carriers of the other sign can set it.", "The highest power factor is sought among the dopings of 10¹⁷ to 10²¹ per cm³ that give the coefficient the carriers' own sign, and leave the Fermi level within 0.5 eV of the overlap. At 600 and 900 K it is still rising at one of those limits. At 600 and 900 K its coefficient is under 100 μV/K in size, so the carriers' own conduction of heat would leave a poor thermoelectric."]}, "run_times": {"this_property": ["r²SCAN+SOC single point with band energies, 4 runs (10 atoms, 196 k-points): from 19 s (bands at 24 k-points) to 78 s (bands at 265 k-points) on 16 vCPUs (AMD EPYC), summing to 3.1 min.", "r²SCAN+SOC single point with band energies, 3 runs (10 atoms, 196 k-points): from 73 s to 6.5 min (both of those: bands at 229 k-points) on 16 vCPUs (Intel Xeon), summing to 9.0 min.", "BoltzTraP2, band interpolation and Boltzmann transport, 4 runs (10 atoms, 11 bands): from 28 s (825 irreducible k-points) to 46 s (1,306 irreducible k-points) on 4 vCPUs (AMD EPYC), summing to 2.3 min.", "Together these used 3.4 vCPU-hours."]}}